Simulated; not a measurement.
{"formula": "C12H6O2Br4", "space_group": "C2", "property": "relaxed structure and formation energy", "method": {"name": "r²SCAN+rVV10", "program": "dft", "known_error": "On molecular and organic crystals with hydrogen in our tests, none with a Hubbard U, it put 14 formation energies 0.1 eV per atom below their measured enthalpies, and made volumes 5% too small, on average. Its competing phases and elements may have used any of our builds. Put on one zero, their energies agreed within 0.13 meV per atom in nine of ten, but about one magnetic run in fifty ended in another state."}, "notes": ["The hull is built from a list of measured and predicted phases of these elements, in the same method. Most of those were relaxed by a learned potential and then loosely by DFT, which in a few left the potential's cell as it was.", "The formation energy leaves out zero-point energy, which matters with so much hydrogen.", "The cohesive energy is relative to free atoms, and not to free molecules.", "An organic compound can lie far above the hull and still keep, since its bonds change only over high barriers.", "A label such as C1 counts that element's sites, in the structure's order.", "The formation energy is relative to graphite, H₂ molecules, O₂ molecules and solid Br₂.", "Our list of phases has no other structure of this formula, so none was compared.", "In a crystal of molecules, the gap in r²SCAN+rVV10 was typically 35 to 45% narrower than by G₀W₀ in our tests."], "structure": {"cell": {"a": 23.416, "b": 3.842, "c": 7.533, "beta": 108.19}, "sites": [["C", "4c", 0.0308, 0, 0.4939], ["C", "4c", 0.0425, 0.1214, 0.3338], ["C", "4c", 0.0783, 0.8731, 0.6422], ["C", "4c", 0.1006, 0.1179, 0.3243], ["C", "4c", 0.1357, 0.8643, 0.6278], ["C", "4c", 0.1486, 0.9863, 0.4698], ["H", "4c", 0.0064, 0.2254, 0.218], ["H", "4c", 0.0702, 0.7737, 0.7668], ["H", "4c", 0.2319, 0.8615, 0.5578], ["O", "4c", 0.204, 0.9816, 0.4519], ["Br", "4c", 0.1175, 0.298, 0.1124], ["Br", "4c", 0.1999, 0.6744, 0.8243]], "relaxed_in": "r²SCAN+rVV10", "before_relaxation": {"source": "a measured one from the Crystallography Open Database", "space_group": "C2", "cell": {"a": 23.458, "b": 3.893, "c": 7.55, "beta": 108.38}, "sites": [["C", "4c", 0.0309, 0, 0.4938], ["C", "4c", 0.043, 0.1231, 0.3354], ["C", "4c", 0.0784, 0.87, 0.6405], ["C", "4c", 0.101, 0.1175, 0.3257], ["C", "4c", 0.1354, 0.8616, 0.6271], ["C", "4c", 0.1482, 0.9846, 0.4696], ["H", "4c", 0.0112, 0.2113, 0.2337], ["H", "4c", 0.0713, 0.787, 0.75], ["H", "4c", 0.2245, 0.824, 0.5177], ["O", "4c", 0.2042, 0.9825, 0.452], ["Br", "4c", 0.1171, 0.2958, 0.1139], ["Br", "4c", 0.1997, 0.6732, 0.8243]]}}, "values": {"formation_energy_eV_per_atom": -0.104, "energy_above_hull_meV_per_atom": 241, "cohesive_energy_eV_per_atom": 5.03, "band_gap_eV": 3.25, "gap_is_direct": false, "least_direct_gap_eV": 3.36, "density_g_per_cm3": 2.59, "volume_Å3_per_atom": 13.41, "magnetic_order": "none", "dimensions_of_bonding": 0, "is_polar": true, "nearest_neighbours_Å": {"H–O": 0.98, "C–H": 1.08, "C–O": 1.34, "C–C": 1.38, "C–Br": 1.89}, "neighbours": {"C1": "3 C (2 at 1.40 and 1 at 1.47 Å)", "C2 and C3": "1 H at 1.08 Å and 2 C at 1.38 to 1.40 Å (C–C–C 120°)", "C4 and C5": "2 C at 1.38 to 1.40 Å (122° apart) and 1 Br at 1.89 to 1.90 Å", "C6": "1 O at 1.34 Å and 2 C at 1.40 Å", "H1 and H2": "1 C at 1.08 Å", "H3": "1 O at 0.98 Å, facing 1 O at 2.11 Å (O–H···O 127°)", "O": "1 H at 0.98 Å and 1 C at 1.34 Å", "Br1 and Br2": "1 C at 1.89 to 1.90 Å"}, "lowest_mixture_of_other_formulas": [{"formula": "C", "share_of_atoms": 0.5}, {"formula": "(H3O)Br", "space_group": "R3m", "share_of_atoms": 0.417, "formation_energy_eV_per_atom": -0.827, "structure_is_from": "the Materials Project"}, {"formula": "Br2", "share_of_atoms": 0.083}], "energy_above_that_mixture_meV_per_atom": 241}, "measured": ["Measured at 90 K: a = 23.458 Å, b = 3.893 Å, c = 7.550 Å and β = 108.38° (Lehmler and Parkin, Acta Crystallographica E, 2005; COD 2206619). The relaxed volume is 1.6% smaller. In the measured cell, the relaxed fractional coordinates put every atom but H within 0.02 Å of its measured place, and every H within 0.33 Å. A measured place of H is often rough, above all where it was found with X-rays, which hardly see H and put it too near the atom that it is bonded to.", "Measured: volume 13.63 Å³/atom (90 K, diffraction)."], "notes_on_the_results": {"notes": ["DFT reaches this structure both by itself and after a learned potential has taken the relaxation's first steps. No distortion of lower symmetry was looked for, except any that an order of spins or orbitals brings, so the crystal may be unstable against one.", "The strongest bonds, judged by their lengths, form separate C₁₂H₆O₂Br₄ groups, and the shortest contact between those is H–O at 2.11 Å. Between atoms other than H it is O–O at 2.81 Å.", "No moments survive from a start with parallel spins.", "The band gap is indirect, from the zone-boundary point k = (1, 0, 0) to the zone-boundary point k = (0.5, 0.5, 0). The least direct gap lies at the zone-boundary point k = (1, 0, 0). Here k is in the reciprocal axes of the conventional cell."]}, "run_times": {"relaxation_and_ground_state": ["The learned potential PET-MAD, first guess at the structure, which DFT may not use (24 atoms): 27 s on 4 vCPUs (AMD EPYC).", "r²SCAN+rVV10 single point, 2 runs (24 atoms, 36 k-points, spin-polarised): 10 s each on 16 vCPUs (AMD EPYC).", "r²SCAN+rVV10 relaxation, 4 runs (24 atoms): from 10 s (25 k-points, 3 steps) to 19 s (36 k-points, 11 steps) on 16 vCPUs (AMD EPYC), summing to 55 s.", "r²SCAN+rVV10 single point with band energies, 2 runs (24 atoms, 36 k-points): 10 s (bands at 27 k-points) and 14 s (bands at 75 k-points) on 16 vCPUs (AMD EPYC).", "Together these used 28 vCPU-minutes."]}}